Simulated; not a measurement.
{"formula": "CdGeP2", "space_group": "I-42d", "property": "relaxed structure and ground state", "method": {"name": "MS2", "program": "VASP 6.6.1", "in_general": "The crystal is relaxed with density functional theory in VASP, a plane-wave PAW code, using MS2, a meta-GGA functional, with spin. DFT starts from a learned potential's guess (PET-MAD or PET-OMat) where that lies near the starting structure, and from the starting structure too where the guess goes far. A few collinear magnetic orders are tried wherever a moment survives, and the relaxation keeps the starting symmetry unless such an order lowers it. All this is at 0 K, for perfectly ordered crystals, without zero-point energy, spin–orbit coupling, a Hubbard U or long-range dispersion forces. VASP gives the energies, forces and stresses, and our own optimiser moves the atoms and the cell, with the stress corrected for the finite cutoff. In our tests, runs on one structure settled in states up to 0.17 eV per atom apart, and volumes were up to 8% too small."}, "structure": {"cell": {"a": 5.74, "c": 10.786}, "sites": [["Cd", "4a", 0, 0, 0], ["Ge", "4b", 0, 0, 0.5], ["P", "8d", 0.2847, 0.25, 0.125]], "relaxed_in": "MS2", "starting_structure": "a measured one from the Crystallography Open Database", "before_relaxation": {"space_group": "I-42d", "cell": {"a": 5.738, "c": 10.765}, "sites": [["Cd", "4a", 0, 0, 0], ["Ge", "4b", 0, 0, 0.5], ["P", "8d", 0.2839, 0.25, 0.125]]}}, "values": {"volume_Å3_per_atom": 22.21, "density_g_per_cm3": 4.62, "formation_energy_eV_per_atom": -0.095, "band_gap_eV": 1.45, "least_direct_gap_eV": 1.45, "magnetic_order": "none"}, "measured": ["Measured at an unlisted temperature: a = 5.738 Å and c = 10.765 Å (Zeitschrift für Kristallographie 155, 319, 1981; COD 8103559). The relaxed volume is 0.3% larger. In the measured cell, the relaxed fractional coordinates put every atom within 0.01 Å of its measured place."], "notes_on_the_results": {"notes": ["Relaxed CdGeP₂: space group I-42d, 8 atoms in the primitive cell, 22.21 Å³ per atom, 4.62 g/cm³", "Neighbours: Cd has 4 P at 2.56 Å [CdP₄ tetrahedron, angles 106 to 116°]. Ge has 4 P at 2.32 Å [GeP₄ tetrahedron]. P has 2 Ge at 2.32 Å (116° apart) and 2 Cd at 2.56 Å. The shortest Cd–Cd distance is 3.94 Å, Cd–Ge 3.94 Å and Ge–Ge 3.94 Å.", "Formation energy: −0.095 eV per atom, from hcp Cd (space group P6_3/mmc), Ge (space group Fd-3m) and black P (space group Cmce; measured enthalpies start from red P or else from white P, which lies higher).", "Magnetism: no moments survive from a start with parallel spins.", "Band gap (MS2): 1.45 eV, direct, at Γ."]}, "run_times": {"this_calculation": ["VASP, MS2 single point, 2 runs (8 atoms): 1.9 min (32 k-points, spin-polarised, light settings) and 2.2 min (147 k-points) on 4 vCPUs (Intel Xeon).", "The learned potential PET-OMat, finite-difference Hessian to precondition DFT's relaxation (8 atoms): 9 s on 4 vCPUs (AMD EPYC).", "VASP, MS2 relaxation (8 atoms, 32 k-points, 3 steps): 2.8 min on 16 vCPUs (Intel Xeon).", "VASP, MS2 single point with band energies (8 atoms, 75 k-points, bands at 41 k-points): 3.2 min on 16 vCPUs (Intel Xeon).", "Together these used 1.9 vCPU-hours."]}}